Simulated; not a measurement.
{"formula": "La2Fe17C2", "space_group": "C2/m", "property": "relaxed structure and formation energy", "method": {"name": "r²SCAN", "program": "dft", "known_error": "On magnetic metals in our tests, it missed measured formation enthalpies by 0.08 eV per atom and volumes by 2% on average. Its competing phases and elements may have used any of our builds. Put on one zero, their energies agreed within 0.13 meV per atom in nine of ten, but about one magnetic run in fifty ended in another state."}, "notes": ["A learned potential took the relaxation's first steps, and DFT finished it. No distortion of lower symmetry was looked for, except any that an order of spins or orbitals brings, so the crystal may be unstable against one.", "The hull is built from a list of measured and predicted phases of these elements, in the same method. Most of those were relaxed by a learned potential and then loosely by DFT, which in a few left the potential's cell as it was.", "In our tests the cohesive energies of 22 transition metals missed by 0.4 eV per atom on average, and a compound carries its elements' errors in proportion.", "The states at the Fermi level are averaged over about 0.1 eV.", "A label such as Fe1 counts that element's sites, in the structure's order.", "The formation energy is relative to double hcp La, ferromagnetic bcc Fe and graphite.", "Our list of phases has no other structure of this formula, so none was compared.", "r²SCAN puts the magnetic metals Cr, Fe and Co too low in energy beside many of their compounds, so one that has been made can seem unstable, most of all where that element is among its competing phases. In our tests, the formation energies of CoSb, Co₂P, Zr₂Co, HfCo₂, FeGe, FeSi and Cr₃Si lay about 0.1 to 0.2 eV per atom above measured ones, but those of Pt's alloys with Cr or Fe (CrPt₃, FePt, FePt₃ and Fe₃Pt) lay about as far below.", "r²SCAN can give a metal moments that are too large, or that the real one lacks, and can choose the wrong order."], "structure": {"cell": {"a": 9.751, "b": 8.913, "c": 6.557, "beta": 98.42}, "sites": [["La", "4i", 0.3539, 0, 0.1721], ["Fe", "2a", 0, 0, 0], ["Fe", "4f", 0.25, 0.25, 0.5], ["Fe", "4h", 0, 0.2691, 0.5], ["Fe", "4i", 0.0966, 0, 0.4058], ["Fe", "4i", 0.337, 0, 0.648], ["Fe", "8j", 0.0988, 0.2408, 0.1583], ["Fe", "8j", 0.1434, 0.141, 0.7863], ["C", "4e", 0.25, 0.25, 0]], "relaxed_in": "r²SCAN", "before_relaxation": {"source": "a guess, made by putting other elements into a known structure and scaling its cell", "space_group": "C2/m", "cell": {"a": 9.714, "b": 8.84, "c": 6.523, "beta": 98.54}, "sites": [["La", "4i", 0.3614, 0, 0.1607], ["Fe", "2a", 0, 0, 0], ["Fe", "4f", 0.25, 0.25, 0.5], ["Fe", "4h", 0, 0.2642, 0.5], ["Fe", "4i", 0.0935, 0, 0.4057], ["Fe", "4i", 0.3413, 0, 0.6291], ["Fe", "8j", 0.1031, 0.231, 0.1636], ["Fe", "8j", 0.1448, 0.1369, 0.7813], ["C", "4e", 0.25, 0.25, 0]]}}, "values": {"formation_energy_eV_per_atom": 0.042, "energy_above_hull_meV_per_atom": 97, "cohesive_energy_eV_per_atom": 4.83, "band_gap_eV": 0.0, "states_at_fermi_level_per_eV_per_atom": 0.53, "unenhanced_sommerfeld_coefficient_mJ_per_K2_per_mol_of_atoms": 1.25, "density_g_per_cm3": 7.37, "volume_Å3_per_atom": 13.42, "magnetic_order": "ferromagnetic", "kind_of_order_is_decided_in_this_method": true, "net_moment_μB_per_formula_unit": 41.44, "dimensions_of_bonding": 3, "is_polar": false, "nearest_neighbours_Å": {"Fe–C": 1.89, "Fe–Fe": 2.4, "La–C": 2.63}, "neighbours": {"La": "2 C at 2.63 Å (116° apart), 19 Fe at 3.07 to 3.47 Å and 1 La at 3.89 Å", "Fe1 and Fe2": "10 Fe at 2.44 to 2.70 Å and 2 La at 3.35 to 3.47 Å", "Fe3": "10 Fe at 2.44 to 2.86 Å and 2 La at 3.16 Å [distorted icosahedron]", "Fe4": "13 Fe at 2.40 to 2.79 Å and 1 La at 3.13 Å", "Fe5": "9 Fe at 2.53 to 2.86 Å and 3 La (1 at 3.07, 1 at 3.15 and 1 at 3.42 Å)", "Fe6": "1 C at 1.92 Å, 9 Fe at 2.50 to 2.70 Å and 3 La (1 at 3.25, 1 at 3.28 and 1 at 3.33 Å)", "Fe7": "1 C at 1.89 Å, 10 Fe at 2.45 to 2.79 Å and 2 La at 3.21 and 3.27 Å", "C": "4 Fe (2 at 1.89 and 2 at 1.92 Å) and 2 La at 2.63 Å [CFe₄La₂ octahedron]"}, "lowest_mixture_of_other_formulas": [{"formula": "Fe", "share_of_atoms": 0.775}, {"formula": "La7Fe4C9", "space_group": "C2/m", "share_of_atoms": 0.173, "formation_energy_eV_per_atom": -0.253, "structure_is_by_analogy": true}, {"formula": "La2C", "space_group": "R-3m", "share_of_atoms": 0.052, "formation_energy_eV_per_atom": -0.223, "structure_is_by_analogy": true}], "energy_above_that_mixture_meV_per_atom": 97}, "run_times": {"relaxation_and_ground_state": ["The learned potential PET-OMat, first guess at the structure, which DFT may not use (21 atoms): 7 s on 4 vCPUs (Intel Xeon).", "r²SCAN single point (21 atoms, 36 k-points, spin-polarised): 27 s on 4 vCPUs (Intel Xeon).", "r²SCAN single point, 53 runs: from 14 s to 5.8 min (both of those: 21 atoms, 180 k-points, spin-polarised, light settings) on 16 vCPUs, summing to 48 min.", "r²SCAN relaxation, 3 runs (spin-polarised, 6 steps): from 28 s (21 atoms, 147 k-points) to 2.7 min (42 atoms, 72 k-points) on 16 vCPUs, summing to 5.0 min.", "r²SCAN single point (21 atoms, 180 k-points, spin-polarised, light settings): 2.4 min on 16 vCPUs (Intel Xeon).", "r²SCAN single point with band energies, 2 runs (21 atoms, 320 k-points, bands at 121 k-points, spin-polarised): 42 s to 2.1 min each on 16 vCPUs.", "Together these used 15 vCPU-hours."]}}